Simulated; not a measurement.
{"material": "LaRh2Ge2", "space_group": "I4/mmm (139)", "method": "Plane-wave PAW DFT in our DFT code, on a perfect, fully ordered crystal, which may really be disordered, or stable only at another pressure or temperature. The main method, r²SCAN, relaxed it at 0 K within its space group, and searched its primitive cell for a lower electronic or magnetic state. Its Fermi surface is in r²SCAN, PBEsol, LAK (the meta-GGA of Lebeda, Aschebrock and Kümmel), HSE06 and r²SCAN with spin–orbit coupling, all from that structure and any moments, with no further search. Spin–orbit coupling is left out unless it's named. The interpolated bands were cut into sheets at a row of energies, for a thermal mean at 295 K, and Chambers's formula was summed over the electrons' semiclassical orbits on them, without magnetic breakdown. Except in any section on phonons, the scattering isn't calculated. Every state is assumed to have either the same mean free path λ or the same relaxation time, whose size then cancels from the weak-field Hall coefficient.", "definitions": "The Hall tensor R is that of E = (R B) × J, and is negative for electrons. Its mean is a third of its trace. The Hall density is 1/|eR|, from that mean, and counts the carriers only for a single round pocket. ρλ is the resistivity times an equal path, and its mean is that of the mean conductivity. The Hall mobility is the size of the mean R over the mean resistivity, so in an anisotropic metal it mixes directions. It's left out where the anisotropy is extreme, or puts it above the mobility for every choice of axes. The ballistic conductance is per area of the named plane. x lies along a, y in the plane of a and b, and z at right angles to both.", "tests": "Our tests, as shares of a Hall tensor's largest component (or of 0.5e-10 m³/C, if that is more), for assumed scattering: in the main method, finer meshes and sheets moved about 4,000 metals' tensors at 0 K by a median 0.3%, about one in 100 by over 10%, and the worst by 56%. Our own sum over the triangles stands in for the orbits where the usual sheets failed, where ρλ differs over tenfold between directions, or where the tensors at 0 and 295 K lie very far apart. In PBEsol, VASP with BoltzTraP2 repeated 131 cells of up to 8 atoms within a median 2.5% for equal paths and 5% for equal times, though a tenth were over about 20% off, and the worst 73%. The finer settings moved the mean transverse magnetoresistance at 100 T nm by a median 0.3% of itself and up to 20%, where it's over 0.001%. HSE06's k-mesh is twice as coarse as the others', and neither it nor the phonons' meshes were tested.", "lab_check": "Our Hall coefficients missed their lab check, which was fixed beforehand for equal paths. In 15 nonmagnetic compounds at room temperature, two of them silicides and none an aluminide, the main method's differed from the measured ones by a median 59%, with one sign wrong, and 5 of 14 elements' signs were wrong too. For equal times the compounds' differed by 57%, with no sign wrong. With the phonons' own scattering they differed by 39%, with no sign wrong, in the 14 that gave a value. Most of the measurements are of films or were read off figures, and three doubtful ones were left out. Other studies of three of our worst misses, which we looked for only afterwards, differ from those used by up to tenfold and lie nearer to ours, so these figures may overstate our errors up to twofold.", "series": ["Crystals in I4/mmm with 2 Ge, 2 Rh and 1 X in the primitive cell: Hall coefficients", "Crystals in I4/mmm with 2 Ge, 1 La and 2 X in the primitive cell: Hall coefficients"], "doubts": ["Some of these results are doubtful; see the notes after them."], "with_the_phonons'_scattering": "Its phonons weren't calculated, so its stability is unchecked too.", "Hall_coefficient_at_295_K_for_assumed_scattering_1e-10_m3_C": {"r²SCAN": {"equal_mean_free_paths": {"field along a": 3.25, "field along c": -5.13, "mean": 0.455}, "equal_relaxation_times": {"field along a": 4.89, "field along c": 2.59, "mean": 4.12}}, "PBEsol": {"equal_mean_free_paths": {"field along a": 3.0, "field along c": -5.2, "mean": 0.266}, "equal_relaxation_times": {"field along a": 4.7, "field along c": 2.27, "mean": 3.89}}, "LAK": {"equal_mean_free_paths": {"field along a": 3.44, "field along c": -5.12, "mean": 0.59}, "equal_relaxation_times": {"field along a": 5.11, "field along c": 3.06, "mean": 4.43}}, "HSE06": {"equal_mean_free_paths": {"field along a": 4.18, "field along c": -2.37, "mean": 2.0}, "equal_relaxation_times": {"field along a": 5.41, "field along c": 5.13, "mean": 5.32}}, "r²SCAN with spin–orbit coupling": {"equal_mean_free_paths": {"field along a": 3.34, "field along c": -5.01, "mean": 0.556}, "equal_relaxation_times": {"field along a": 4.93, "field along c": 2.27, "mean": 4.04}}}, "its_mean_for_equal_paths": {"sign": "All 5 methods with a value have it positive, though they share that assumption.", "range_across_methods_1e-10_m3_C": 1.73, "as_percent_of_their_mean_size": 220.0}, "from_that_mean": {"LAK": {"sign": "as of holes", "Hall_density_1e22_per_cm3": 10.6, "Hall_density_per_atom": 1.98, "Hall_mobility_for_each_nm_of_path_cm2_V_s": 0.35}, "HSE06": {"sign": "as of holes", "Hall_density_1e22_per_cm3": 3.12, "Hall_density_per_atom": 0.583, "Hall_mobility_for_each_nm_of_path_cm2_V_s": 1.08}, "r²SCAN with spin–orbit coupling": {"sign": "as of holes", "Hall_density_1e22_per_cm3": 11.2, "Hall_density_per_atom": 2.1, "Hall_mobility_for_each_nm_of_path_cm2_V_s": 0.334}}, "by_band_in_r²SCAN_for_equal_paths": {"about": "The bands near the Fermi level, upwards in energy, but for those with next to no part. Two that a screw axis sticks together on a face of the zone count as one.", "bands": [{"percent_of_the_conductivity": 28.6, "part_of_the_mean_Hall_coefficient_1e-10_m3_C": 1.7}, {"percent_of_the_conductivity": 65.7, "part_of_the_mean_Hall_coefficient_1e-10_m3_C": -0.216}, {"percent_of_the_conductivity": 5.7, "part_of_the_mean_Hall_coefficient_1e-10_m3_C": -1.02}]}, "magnetoresistance": {"about": "The rise of the resistivity in a field, in % and to no finer than 0.001, for equal paths. It depends only on the field times the path. A mean is over fields and currents along x, y and z. These values have no lab check.", "transverse_mean": {"r²SCAN": {"100 T nm": 0.74, "1000 T nm": 24.0}, "PBEsol": {"100 T nm": 0.76, "1000 T nm": 25.0}, "LAK": {"100 T nm": 0.72, "1000 T nm": 23.0}, "HSE06": {"100 T nm": 0.54, "1000 T nm": 16.0}, "r²SCAN with spin–orbit coupling": {"100 T nm": 0.67, "1000 T nm": 24.0}}, "longitudinal_mean": {"r²SCAN": {"100 T nm": 0.28, "1000 T nm": 11.0}, "PBEsol": {"100 T nm": 0.29, "1000 T nm": 12.0}, "LAK": {"100 T nm": 0.28, "1000 T nm": 11.0}, "HSE06": {"100 T nm": 0.21, "1000 T nm": 11.0}, "r²SCAN with spin–orbit coupling": {"100 T nm": 0.25, "1000 T nm": 11.0}}, "in_r²SCAN_at_100_T_nm": {"field along x": {"current along x": 0.36, "current along y": 0.91, "current along z": 0.73}, "field along y": {"current along x": 0.91, "current along y": 0.36, "current along z": 0.73}, "field along z": {"current along x": 0.58, "current along y": 0.58, "current along z": 0.12}}}, "Fermi_surface": {"r²SCAN": {"rho_lambda_1e-16_ohm_m2": {"along a": 22.7, "along c": 10.8, "mean": 16.6}, "mean_speed_1e5_m_s": 5.47, "ballistic_conductance_1e15_S_m2": {"(001)": 0.574, "(100)": 0.36, "(110)": 0.355, "(101)": 0.413, "(111)": 0.389}}, "PBEsol": {"rho_lambda_1e-16_ohm_m2": {"along a": 22.2, "along c": 10.5, "mean": 16.2}, "mean_speed_1e5_m_s": 5.12, "ballistic_conductance_1e15_S_m2": {"(001)": 0.588, "(100)": 0.368, "(110)": 0.363, "(101)": 0.421, "(111)": 0.399}}, "LAK": {"rho_lambda_1e-16_ohm_m2": {"along a": 23.1, "along c": 10.9, "mean": 16.8}, "mean_speed_1e5_m_s": 5.68, "ballistic_conductance_1e15_S_m2": {"(001)": 0.565, "(100)": 0.355, "(110)": 0.349, "(101)": 0.407, "(111)": 0.382}}, "HSE06": {"rho_lambda_1e-16_ohm_m2": {"along a": 28.4, "along c": 10.9, "mean": 18.5}, "mean_speed_1e5_m_s": 7.35, "ballistic_conductance_1e15_S_m2": {"(001)": 0.559, "(100)": 0.307, "(110)": 0.296, "(101)": 0.361, "(111)": 0.332}}, "r²SCAN with spin–orbit coupling": {"rho_lambda_1e-16_ohm_m2": {"along a": 22.7, "along c": 10.8, "mean": 16.6}, "mean_speed_1e5_m_s": 5.4, "ballistic_conductance_1e15_S_m2": {"(001)": 0.572, "(100)": 0.359, "(110)": 0.353, "(101)": 0.411, "(111)": 0.388}}}, "at_0_K": {"Hall_coefficient_1e-10_m3_C": {"r²SCAN": {"equal_mean_free_paths": {"field along a": 3.31, "field along c": -5.2, "mean": 0.474}, "equal_relaxation_times": {"field along a": 4.83, "field along c": 2.5, "mean": 4.06}}}, "largest_change_of_a_component_with_finer_meshes_and_sheets_in_r²SCAN": {"equal_mean_free_paths": {"1e-10_m3_C": 0.002, "percent_of_the_largest_component": 0.0}, "equal_relaxation_times": {"1e-10_m3_C": 0.005, "percent_of_the_largest_component": 0.1}}}, "copper_calculated_likewise": {"Hall_coefficient_at_295_K_1e-10_m3_C": {"with_the_phonons'_scattering": {"r²SCAN": -0.399, "PBEsol": -0.389, "RPBE": -0.477}, "equal_mean_free_paths": {"r²SCAN": -0.357, "PBEsol": -0.358, "LAK": -0.35, "HSE06": -0.375}, "equal_relaxation_times": {"r²SCAN": -0.452, "PBEsol": -0.453, "LAK": -0.444, "HSE06": -0.472}}, "transverse_magnetoresistance_at_100_T_nm_percent": {"r²SCAN": 0.027, "PBEsol": 0.027, "LAK": 0.027, "HSE06": 0.028}}, "structure_in_r²SCAN": {"conventional_cell": {"lengths_A": [4.192, 4.192, 10.6331], "angles_deg": [90.0, 90.0, 90.0]}, "primitive_vectors_A": [[-2.096, 2.096, 5.3165], [2.096, -2.096, 5.3165], [2.096, 2.096, -5.3165]], "fractional_sites": [["La", 0.0, 0.0, 0.0], ["Rh", 0.75, 0.25, 0.5], ["Rh", 0.25, 0.75, 0.5], ["Ge", 0.3716, 0.3716, 0.0], ["Ge", 0.6284, 0.6284, 0.0]]}, "notes_on_the_results": {"doubts": ["For a field along at least one axis, the Hall coefficient's sign depends on the scattering.", "In r²SCAN its bands' parts of the mean Hall coefficient for equal paths nearly cancel, so unequal scattering could change even its sign.", "In r²SCAN its ρλ differs 2.1-fold between directions, so a polycrystal's Hall coefficient can lie far from this mean."]}, "run_times": ["r²SCAN relaxation of the crystal, with a search for lower electronic states, in our DFT code (5 atoms): 332 s on 32 vCPUs (AMD EPYC).", "r²SCAN Fermi sheets at 295 K, with their orbits in a magnetic field, in our DFT code (5 atoms): 187 s on 16 vCPUs (AMD EPYC).", "r²SCAN Fermi sheets at 0 K, with their orbits in a magnetic field, in our DFT code, 2 runs (5 atoms): 30 to 67 s each on 16 vCPUs (AMD EPYC, Intel Xeon).", "PBEsol Fermi sheets at 295 K, with their orbits in a magnetic field, in our DFT code (5 atoms): 520 s on 16 vCPUs (Intel Xeon).", "LAK Fermi sheets at 295 K, with their orbits in a magnetic field, in our DFT code (5 atoms): 231 s on 16 vCPUs (Intel Xeon).", "HSE06 Fermi sheets at 295 K, with their orbits in a magnetic field, in our DFT code (5 atoms): 137 s on 16 vCPUs (AMD EPYC).", "r²SCAN with spin–orbit coupling Fermi sheets at 295 K, with their orbits in a magnetic field, in our DFT code (5 atoms): 616 s on 16 vCPUs (Intel Xeon)."]}